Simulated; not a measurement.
{"formula": "WRu2Be", "space_group": "Fm-3m", "property": "orbital make-up of the electronic states", "method": {"name": "r²SCAN, with Löwdin's projections of the states", "program": "our DFT code", "known_error": "In our tests on 61 crystals, our DFT code and VASP agreed within 0.05 eV on a centre and 1 point on a share nine times in ten, but another choice of orbitals often changes a share by 10 to 60% of itself, and typically moves a centre by 0.1 eV, or by 0.3 for an early metal's d and 0.7 for a metal's p."}, "notes": ["Our DFT code projects the states on free atoms' orbitals, made orthogonal by Löwdin's method, and our own script averages over energy, so counts and shares are approximate.", "A shell's centre is the mean energy of the middle 80% of its filled states, over all its element's atoms, and its marks are the means around their 10% and 90% points. Its count includes its share of the bonds, so a formally empty shell has one too.", "Energies are from the Fermi level, and states are counted down to −12 eV, or −17 for W 5d. A shell may have gaps between its marks, so its centre is a mean and needn't be a level. Weight in a distant band can pull a mark far out, and the centre too.", "Densities of states are of both spins, and are converged to about 5%, except beside narrow peaks and in dips. Those at the Fermi level are averaged over about 0.1 eV, so beside a steep edge they take in its tail.", "The rest of the states lies in shells that aren't named, such as most elements' outer s, or in no orbital, as between the atoms. Most metals' empty p shells aren't projected on, so their neighbours' counts and shares take in part of that weight.", "These states are calculated without spin–orbit coupling, which would split W 5d."], "structure": {"cell": {"a": 5.944}, "sites": [["W", "4a", 0, 0, 0], ["Ru", "8c", 0.25, 0.25, 0.25], ["Be", "4b", 0.5, 0.5, 0.5]], "relaxed_in": "r²SCAN", "starting_structure": "a calculated one from the Materials Project"}, "values": {"filled_shells": {"W 5d": {"electrons_per_atom": 4.5, "centre_eV": -4.07, "lower_mark_eV": -5.9, "upper_mark_eV": -1.8}, "Ru 4d": {"electrons_per_atom": 7.3, "centre_eV": -3.25, "lower_mark_eV": -5.6, "upper_mark_eV": -1.2}}, "states_at_the_fermi_level_per_eV_per_atom": 0.1, "mean_states_per_eV_per_atom_in_ranges_from_the_fermi_level": {"−1.5 to 0 eV": 0.56, "−0.3 to 0 eV": 0.099, "0 to 0.3 eV": 0.1, "0 to 1.5 eV": 0.65}, "shares_at_the_fermi_level_percent": {"Ru 4d": 41, "W 5d": 40, "the rest": 20}, "states_at_the_fermi_level_per_eV_per_atom_of_its_element": {"W 5d": 0.16, "Ru 4d": 0.083}}, "ground_state": {"method": "r²SCAN", "program": "our DFT code", "energy_above_hull_meV_per_atom": 0, "magnetic_order": "none"}, "notes_on_the_results": {"notes": ["Within 1.5 eV of the Fermi level the density of states, per eV and atom and averaged over about 0.1 eV, is highest (1.70) at +1.10 eV. Within 1.5 eV of the Fermi level it is lowest (0.097) at −0.20 eV."]}, "run_times": {"this_property": ["Our DFT code, r²SCAN single point with density of states (4 atoms, 10×10×10 k-mesh, 19×19×19 k-mesh for the density of states): 12 s on 4 vCPUs (Intel Xeon)."]}}